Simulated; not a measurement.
{"material": "amorphous SiO₂/largely crystalline HfO₂ with an oxide layer of 75% Sr and 25% V", "family": "dipole layers between amorphous silica and largely crystalline hafnia", "design": {"dopant": "V", "codopant": "Sr", "share": 75}, "added_cations_1e14_per_cm2": {"Sr": 5.44, "V": 1.81}, "method": "Learned potentials made this structure. NEP89 quenched the two films, and PET-MAD relaxed them, and then, with every mass set to 25 u, melted the middle of the stack at 5000 K, held it at 3200 K for 4.5 ps, cooled it to 1400 K in 9 ps and then to 100 K, and relaxed it. r²SCAN at 500 eV (PAW, Γ point, dipole correction) then relaxed it for up to 12 steps, towards 0.12 eV/Å. Atoms tagged 0 stayed where the potentials put them, and those tagged 2 moved as one body. The undoped stacks' and crystalline oxides' values were calculated beforehand in the DFT code, with the same PAW files. A threshold shift is the vacuum step of a blank, which is the same stack with a layer of HfO₂, less this stack's.", "check_against_measurements": "This method missed its check: for six elements, differences between mean shifts were 0.32 V off, where 0.25 was allowed and predicting no change gives 0.44. That supports a large change's direction, and not its size. The other quantities are unchecked. Measured with Sr alone, in other stacks: the most negative of five caps of unknown dose (Kirsch et al., Applied Physics Letters, 2008), whose shifts were 0.25 to 0.6 V in size (Sivasubramani et al., VLSI Symposium 2007). No measured shift was compared for V.", "limits": "There is no silicon channel, gate metal or fixed charge, and the layer was put at the interface by hand. The potentials have no explicit long-range electrostatics. PET-MAD's energies favour large dipoles more than r²SCAN's do, so it probably exaggerates differences between layers. The slab's free faces can set its gap. The melt's height is fixed by an assumed volume for each oxide, which the added thickness mostly repeats.", "note": "This is one small glass. Its step scatters from glass to glass by 0.6 to 1.2 V, depending on the layer, so only the mean of many is a prediction. A state's shares are as the DFT code divides it among the atoms, and another division would give other shares.", "zero_of_the_shifts": "The blank only adds HfO₂ to HfO₂, which should shift nothing, yet its vacuum step lies 0.26 ± 0.05 V from that of the stack with no layer, for an unknown cause. So the zero of these shifts is unsure by about that much, and those from the blank were mostly more negative than the measured ones.", "threshold_shift_of_all_cells_V": {"mean": -0.966, "standard_error": 0.083, "cells": 128, "mean_from_the_stack_with_no_layer": -0.702}, "r2SCAN": {"vacuum_step_hafnia_less_silica_eV": -0.668, "slab_gap_eV": 1.405, "highest_filled_state_shares": {"O": 0.93, "Si": 0.0, "Hf": 0.05, "Sr": 0.01, "V": 0.01}, "lowest_empty_state_shares": {"O": 0.25, "Si": 0.02, "Hf": 0.0, "Sr": 0.0, "V": 0.73}, "threshold_shift_V": -0.876, "largest_force_left_eV_per_angstrom": 0.345, "dopants": {"Sr": {"effective_coordination_number": 5.02, "oxygen_bond_angstrom": 2.514, "share_of_its_oxygens_on_Si": 0.55, "share_of_its_oxygens_on_Hf": 0.36}, "V": {"effective_coordination_number": 4.09, "oxygen_bond_angstrom": 1.738, "share_of_its_oxygens_on_Si": 0.44, "share_of_its_oxygens_on_Hf": 0.22}}, "Si_O_Si_bridges": 41, "oxygens_on_one_Si": 14, "O_O_bonds": 0}, "structure_from_the_learned_potentials": {"cell_angstrom": [10.5, 10.5, 30.0], "elements": "O Si Si Si O O O Si O O O O O O O Si O O Si Si O O Si O O Si O O Si O Si O Si O Si O O O Si O O O O O Si Si O O O Si O O O O Si O O Si O O O O O Si O Si O Si Si Si O O O O O Hf O Hf O O Hf Hf Hf Hf Hf O O O Hf O O O O Hf O Hf O O O O O O O O O O O O O Hf O Hf Hf O Hf Hf O O O O Hf Hf O O O Hf O O Hf O Hf Hf Hf O O O Hf O O O O Hf O O O O O O O O O Sr Sr V O Sr Sr O V O Sr O Sr", "tags": "1110101001101010110001001000111010000111111011110110101010000101001110101111211111112121212222212212122212221221222111112111222111222211221221211111111111111111111", "positions_angstrom": [[7.529, 9.857, 14.483], [6.844, 9.817, 10.606], [5.943, 7.811, 16.902], [6.634, 8.382, 7.752], [6.099, 3.701, 13.973], [3.826, 2.789, 9.067], [8.388, 10.285, 10.694], [9.465, 2.589, 8.52], [0.504, 2.255, 8.056], [6.684, 8.958, 12.005], [1.182, 6.436, 10.662], [0.215, 10.23, 8.014], [5.641, 0.393, 10.593], [9.564, 5.928, 6.333], [6.012, 1.442, 12.912], [0.152, 10.073, 6.378], [8.583, 4.943, 13.008], [6.945, 3.361, 11.346], [8.408, 1.641, 6.083], [4.251, 2.934, 7.528], [5.741, 6.997, 7.754], [1.122, 9.899, 15.661], [5.97, 5.375, 7.675], [7.142, 5.053, 6.611], [6.625, 5.977, 11.476], [5.689, 0.572, 6.345], [8.088, 7.968, 7.209], [10.138, 7.206, 8.643], [0.135, 1.729, 11.117], [3.056, 5.984, 12.665], [6.203, 4.627, 10.693], [8.391, 1.663, 7.718], [3.569, 3.299, 10.566], [6.766, 9.087, 9.194], [2.854, 0.858, 6.391], [1.548, 0.157, 5.719], [4.211, 0.313, 5.675], [1.339, 1.112, 10.213], [10.36, 7.241, 10.239], [8.485, 2.449, 13.256], [4.636, 4.443, 10.953], [9.256, 8.889, 12.844], [2.204, 4.082, 10.931], [4.683, 4.481, 7.228], [7.712, 8.81, 13.342], [4.833, 0.786, 11.962], [7.484, 7.395, 16.884], [9.476, 2.29, 10.12], [3.076, 2.492, 6.466], [3.463, 5.536, 17.035], [9.055, 6.765, 11.114], [6.43, 4.784, 9.111], [0.116, 8.807, 10.605], [9.149, 4.119, 8.124], [8.021, 6.243, 12.276], [2.651, 0.53, 8.001], [5.836, 8.407, 18.492], [9.586, 7.378, 7.11], [9.504, 0.503, 5.685], [8.792, 3.213, 5.684], [6.974, 1.133, 5.495], [3.798, 2.045, 11.605], [6.045, 9.573, 6.84], [6.936, 2.83, 12.917], [5.433, 1.809, 7.382], [8.686, 4.574, 6.63], [10.345, 0.501, 12.122], [9.652, 9.693, 11.521], [1.826, 5.466, 11.803], [1.196, 0.878, 8.635], [3.745, 4.433, 15.96], [10.424, 8.464, 6.212], [8.442, 2.794, 20.824], [1.439, 10.44, 20.566], [1.403, 2.706, 20.868], [8.515, 6.292, 18.311], [10.152, 1.346, 22.69], [3.225, 3.917, 20.406], [4.911, 7.983, 20.886], [8.546, 5.351, 20.404], [5.124, 1.607, 19.013], [10.215, 4.17, 20.411], [10.17, 9.173, 20.298], [6.463, 9.301, 20.286], [6.652, 5.125, 24.079], [1.597, 5.239, 20.468], [4.904, 9.077, 24.443], [4.98, 2.732, 20.854], [4.904, 7.709, 22.973], [5.281, 8.522, 15.643], [3.148, 3.875, 22.493], [6.652, 6.593, 22.684], [10.156, 3.874, 22.496], [10.152, 5.124, 24.082], [3.15, 1.345, 22.688], [8.452, 1.768, 18.744], [4.899, 3.828, 24.443], [1.405, 9.074, 24.445], [8.358, 1.819, 16.836], [10.151, 6.593, 22.688], [4.665, 10.461, 20.211], [1.404, 3.827, 24.455], [1.401, 1.016, 24.505], [8.402, 1.02, 24.504], [4.835, 6.514, 17.117], [8.398, 6.272, 24.502], [6.659, 3.872, 22.496], [4.903, 1.018, 24.497], [4.886, 5.23, 20.788], [4.903, 2.459, 22.972], [6.66, 9.122, 22.49], [1.303, 1.41, 19.16], [1.402, 7.708, 22.97], [1.401, 6.27, 24.502], [8.403, 7.711, 22.971], [1.354, 6.707, 19.034], [1.972, 6.165, 17.062], [8.568, 4.906, 17.023], [10.258, 2.834, 18.899], [1.332, 7.933, 20.812], [10.152, 10.371, 24.076], [3.057, 9.29, 20.296], [3.098, 1.206, 15.323], [6.694, 3.038, 18.869], [3.154, 6.594, 22.688], [6.654, 10.374, 24.075], [10.154, 9.123, 22.489], [8.287, 8.439, 20.685], [6.789, 4.265, 20.454], [10.38, 5.386, 18.722], [1.401, 2.461, 22.979], [8.404, 2.463, 22.977], [3.151, 10.37, 24.074], [8.407, 3.828, 24.454], [9.848, 0.291, 19.174], [10.194, 7.871, 18.757], [3.151, 5.123, 24.08], [6.656, 1.345, 22.685], [7.0, 0.456, 19.375], [4.904, 6.27, 24.505], [8.406, 9.077, 24.446], [4.843, 6.61, 19.344], [3.151, 9.122, 22.488], [3.134, 7.762, 18.989], [10.415, 3.295, 14.698], [0.623, 5.136, 12.871], [1.014, 1.678, 17.032], [6.627, 5.776, 18.971], [3.581, 5.055, 18.63], [2.546, 10.417, 18.18], [4.184, 10.11, 12.789], [0.331, 4.085, 16.832], [3.589, 3.463, 13.909], [9.956, 3.797, 13.222], [5.294, 1.628, 17.129], [6.556, 3.75, 16.438], [4.56, 7.775, 13.291], [3.148, 2.401, 19.032], [2.096, 0.447, 16.463], [0.51, 2.816, 12.2], [9.53, 0.748, 15.016], [7.519, 7.199, 13.517], [5.422, 0.338, 15.194]]}, "structure_after_r2SCAN": {"cell_angstrom": [10.5, 10.5, 30.0], "elements": "O Si Si Si O O O Si O O O O O O O Si O O Si Si O O Si O O Si O O Si O Si O Si O Si O O O Si O O O O O Si Si O O O Si O O O O Si O O Si O O O O O Si O Si O Si Si Si O O O O O Hf O Hf O O Hf Hf Hf Hf Hf O O O Hf O O O O Hf O Hf O O O O O O O O O O O O O Hf O Hf Hf O Hf Hf O O O O Hf Hf O O O Hf O O Hf O Hf Hf Hf O O O Hf O O O O Hf O O O O O O O O O Sr Sr V O Sr Sr O V O Sr O Sr", "tags": "1110101001101010110001001000111010000111111011110110101010000101001110101111211111112121212222212212122212221221222111112111222111222211221221211111111111111111111", "positions_angstrom": [[7.056, 9.899, 14.51], [6.578, 9.855, 10.592], [5.146, 8.244, 16.903], [6.634, 8.382, 7.752], [5.83, 3.454, 14.026], [3.826, 2.789, 9.067], [8.046, 10.505, 10.783], [9.465, 2.589, 8.52], [0.504, 2.255, 8.056], [6.379, 8.978, 11.98], [1.162, 6.742, 10.656], [0.215, 10.23, 8.014], [5.266, 0.302, 10.489], [9.564, 5.928, 6.333], [6.04, 1.37, 12.658], [0.152, 10.073, 6.378], [8.483, 5.052, 13.106], [6.811, 3.477, 11.404], [8.408, 1.641, 6.083], [4.251, 2.934, 7.528], [5.741, 6.997, 7.754], [0.523, 10.092, 15.761], [5.97, 5.375, 7.675], [7.142, 5.053, 6.611], [6.598, 6.074, 11.436], [5.689, 0.572, 6.345], [8.088, 7.968, 7.209], [10.138, 7.206, 8.643], [0.156, 1.762, 11.127], [2.844, 6.013, 12.671], [6.129, 4.737, 10.687], [8.391, 1.663, 7.718], [3.515, 3.468, 10.501], [6.766, 9.087, 9.194], [2.854, 0.858, 6.391], [1.548, 0.157, 5.719], [4.211, 0.313, 5.675], [1.34, 1.111, 10.218], [10.24, 7.378, 10.245], [8.382, 2.558, 13.281], [4.54, 4.664, 10.807], [8.92, 9.097, 12.866], [2.105, 4.24, 10.742], [4.683, 4.481, 7.228], [7.375, 8.896, 13.347], [4.664, 0.924, 11.888], [6.705, 7.893, 16.904], [9.504, 2.357, 10.13], [3.076, 2.492, 6.466], [2.751, 5.853, 16.961], [9.012, 6.805, 11.16], [6.43, 4.784, 9.111], [-0.259, 8.964, 10.55], [9.149, 4.119, 8.124], [7.938, 6.339, 12.314], [2.651, 0.53, 8.001], [4.989, 8.846, 18.468], [9.586, 7.378, 7.11], [9.504, 0.503, 5.685], [8.792, 3.213, 5.684], [6.974, 1.133, 5.495], [3.745, 2.283, 11.608], [6.045, 9.573, 6.84], [6.776, 2.812, 12.913], [5.433, 1.809, 7.382], [8.686, 4.574, 6.63], [10.198, 0.562, 12.074], [9.329, 9.854, 11.523], [1.703, 5.585, 11.659], [1.196, 0.878, 8.635], [3.164, 4.8, 15.86], [10.424, 8.464, 6.212], [7.651, 3.228, 20.757], [0.641, 10.869, 20.527], [0.598, 3.151, 20.811], [7.701, 6.738, 18.295], [9.341, 1.824, 22.64], [2.436, 4.334, 20.345], [4.085, 8.42, 20.836], [7.76, 5.77, 20.348], [4.339, 1.995, 18.98], [9.433, 4.608, 20.342], [9.372, 9.588, 20.248], [5.656, 9.722, 20.262], [5.841, 5.603, 24.028], [0.824, 5.67, 20.329], [4.093, 9.555, 24.393], [4.194, 3.177, 20.794], [4.093, 8.187, 22.922], [4.532, 8.97, 15.631], [2.337, 4.353, 22.442], [5.841, 7.071, 22.634], [9.345, 4.352, 22.445], [9.341, 5.602, 24.031], [2.339, 1.824, 22.637], [7.657, 2.189, 18.747], [4.088, 4.306, 24.393], [0.594, 9.552, 24.394], [7.708, 2.268, 16.809], [9.34, 7.072, 22.638], [3.884, 10.884, 20.205], [0.593, 4.305, 24.405], [0.59, 1.495, 24.455], [7.591, 1.498, 24.454], [4.053, 6.938, 17.068], [7.588, 6.75, 24.452], [5.848, 4.351, 22.445], [4.092, 1.496, 24.447], [4.06, 5.67, 20.768], [4.092, 2.937, 22.921], [5.849, 9.6, 22.439], [0.52, 1.823, 19.133], [0.591, 8.187, 22.92], [0.59, 6.748, 24.452], [7.592, 8.189, 22.92], [0.536, 7.116, 18.903], [1.237, 6.429, 16.992], [7.633, 5.357, 17.001], [9.481, 3.238, 18.848], [0.516, 8.357, 20.73], [9.341, 10.849, 24.025], [2.26, 9.703, 20.225], [2.5, 1.38, 15.34], [5.894, 3.456, 18.82], [2.343, 7.072, 22.638], [5.844, 10.852, 24.024], [9.343, 9.601, 22.438], [7.49, 8.856, 20.644], [5.965, 4.705, 20.402], [9.563, 5.786, 18.607], [0.59, 2.94, 22.929], [7.593, 2.941, 22.927], [2.34, 10.848, 24.024], [7.596, 4.306, 24.404], [9.056, 0.708, 19.129], [9.381, 8.301, 18.68], [2.34, 5.601, 24.029], [5.845, 1.823, 22.634], [6.224, 0.866, 19.356], [4.093, 6.749, 24.455], [7.595, 9.555, 24.395], [4.023, 7.028, 19.306], [2.34, 9.6, 22.437], [2.314, 8.141, 18.932], [10.481, 3.621, 14.621], [0.389, 5.183, 12.548], [0.303, 1.946, 16.96], [5.824, 6.247, 18.984], [2.916, 5.372, 18.544], [1.859, 10.772, 18.237], [3.896, 10.427, 12.836], [-0.76, 4.376, 16.72], [2.707, 3.5, 13.986], [9.841, 3.86, 13.145], [4.582, 1.918, 17.104], [5.732, 4.086, 16.383], [3.957, 8.083, 13.379], [2.357, 2.79, 18.989], [1.463, 0.719, 16.505], [0.548, 2.804, 12.262], [8.951, 0.863, 15.244], [7.378, 7.277, 13.538], [5.016, 0.728, 15.102]]}, "run_times": ["melt and quench of 2 cells with the learned potential PET-MAD, 64 runs (163 atoms): 2,560 to 5,248 s each on 4 vCPUs (AMD EPYC, Intel Xeon).", "r²SCAN relaxation, 128 runs (163 atoms): 107 to 1,574 s each on 16 vCPUs (AMD EPYC, Intel Xeon).", "HSE06 single point, 4 runs (163 atoms): 439 to 1,027 s each on 16 vCPUs (AMD EPYC, Intel Xeon)."]}